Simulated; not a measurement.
{"formula": "NiCl2", "space_group": "R-3m", "property": "relaxed structure and ground state", "method": {"name": "PBE", "program": "dft", "in_general": "The crystal is relaxed with density functional theory in a plane-wave PAW code, using PBE, a GGA functional, with spin. DFT starts from a learned potential's guess (PET-MAD or PET-OMat) where that lies near the starting structure, and from the starting structure too where the guess goes far. A few collinear magnetic orders are tried wherever a moment survives, and the relaxation keeps the starting symmetry unless such an order lowers it. All this is at 0 K, for perfectly ordered crystals, without zero-point energy, spin–orbit coupling, a Hubbard U or long-range dispersion forces."}, "caution": "Some of these results are doubtful; see the notes after them.", "values": {"volume_Å3_per_atom": 23.5, "density_g_per_cm3": 3.05, "formation_energy_eV_per_atom": -0.676, "band_gap_eV": 1.2, "least_direct_gap_eV": 1.39, "magnetic_order": "antiferromagnetic", "net_spin_moment_μB_per_formula_unit": 0.0, "largest_atomic_spin_moment_μB": 1.48}, "structure": {"cell": {"a": 3.494, "c": 20.014}, "sites": [["Ni", "3a", 0, 0, 0], ["Cl", "6c", 0, 0, 0.268]], "relaxed_in": "PBE", "starting_structure": "a measured one from the Crystallography Open Database", "before_relaxation": {"space_group": "R-3m", "cell": {"a": 3.483, "c": 17.4}, "sites": [["Ni", "3a", 0, 0, 0], ["Cl", "6c", 0, 0, 0.2551]]}}, "measured": ["Measured at an unlisted temperature: a = 3.483 Å and c = 17.400 Å (Ferrari et al., Acta Crystallographica 16, 846, 1963; COD 2310380). The relaxed volume is 15.8% larger. In the measured cell, the relaxed fractional coordinates put every atom within 0.23 Å of its measured place."], "notes_on_the_results": {"notes": ["Relaxed NiCl₂: space group R-3m, 3 atoms in the primitive cell, 23.50 Å³ per atom, 3.05 g/cm³", "Neighbours: Ni has 6 Cl at 2.40 Å [NiCl₆ octahedron, angles 87 to 93°]. Cl has 3 Ni at 2.40 Å. The shortest Ni–Ni distance is 3.49 Å.", "The strongest bonds, judged by their lengths, form layers, and the shortest contact between those is Cl–Cl at 4.53 Å.", "Formation energy: −0.676 eV per atom, from ferromagnetic fcc Ni (space group Fm-3m) and Cl₂ molecules.", "Magnetism: undecided, since the lowest states are too close to rank with confidence. One has a net moment of 2.0 μB per formula unit, and the results here are for another, which is antiferromagnetic, with no net moment. Spins are parallel out to 6.05 Å, and opposed in all of the Ni–Ni pairs at 6.97 Å and in none at 6.99 Å. The spins form alternating (001) layers, 6.7 Å apart. The moments within atomic spheres, whose radii are about 0.4 of each atom's shortest bond and so grow with it, are Ni ±1.48, Cl ±0.21 μB.", "This is the lowest state found from 12 collinear starts. On the structure relaxed from parallel spins, rougher runs with fewer k-points give the states these energies in meV per Ni, by the share of Ni–Ni pairs that are opposed: this order (none at 3.49 Å, none at 6.05 Å, none at 6.99 Å and all at 7.02 Å), −0.4; none at 3.49 Å, none at 6.05 Å, none at 6.99 Å and half at 7.02 Å, −0.2; parallel, 0; 1/3 at 3.49 Å, 2/3 at 6.05 Å, 2/3 at 6.99 Å and 1/6 at 7.02 Å, +5.4. With each relaxed and with the full k-points, this state lies 0.4 meV per Ni below parallel spins. The list leaves out further states, from +19.2 up.", "Band gap (PBE): 1.20 eV, indirect. The least direct gap is 1.39 eV. That is in the zone of the magnetic cell, which is twice as large as the crystal's primitive cell and folds its bands."]}, "run_times": {"this_calculation": ["PBE single point, 19 runs: from 1 s (3 atoms, 100 k-points, light settings) to 19 s (12 atoms, 64 k-points, spin-polarised, light settings) on 4 vCPUs, summing to 68 s.", "PBE relaxation, 6 runs (spin-polarised): from 4 s (3 atoms, 196 k-points, 2 steps) to 56 s (6 atoms, 100 k-points, 13 steps) on 4 vCPUs, summing to 1.9 min.", "PBE single point with band energies, 2 runs (6 atoms, 289 k-points, spin-polarised): 8 s (bands at 59 k-points) and 8 s (bands at 21 k-points) on 4 vCPUs (AMD EPYC).", "Together these used 13 vCPU-minutes."]}}